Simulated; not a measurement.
{"formula": "Sr2Rh5Cu5", "space_group": "Pmmm", "property": "orbital make-up of the electronic states", "method": {"name": "r²SCAN, with Löwdin's projections of the states", "program": "our DFT code", "known_error": "In our tests on 61 crystals, our DFT code and VASP agreed within 0.05 eV on a centre and 1 point on a share nine times in ten, but another choice of orbitals often changes a share by 10 to 60% of itself, and typically moves a centre by 0.1 eV, or by 0.3 for an early metal's d and 0.7 for a metal's p."}, "notes": ["Our DFT code projects the states on free atoms' orbitals, made orthogonal by Löwdin's method, and our own script averages over energy, so counts and shares are approximate.", "A shell's centre is the mean energy of the middle 80% of its filled states, over all its element's atoms, and its marks are the means around their 10% and 90% points. Its count includes its share of the bonds, so a formally empty shell has one too.", "Energies are from the Fermi level, and states are counted down to −12 eV. A shell may have gaps between its marks, so its centre is a mean and needn't be a level. Weight in a distant band can pull a mark far out, and the centre too.", "Densities of states are of both spins, and are converged to about 5%, except beside narrow peaks and in dips. Those at the Fermi level are averaged over about 0.1 eV, so beside a steep edge they take in its tail.", "The rest of the states lies in shells that aren't named, such as most elements' outer s, or in no orbital, as between the atoms. Most metals' empty p shells aren't projected on, so their neighbours' counts and shares take in part of that weight.", "The empty d shell of Sr is projected on for the shares, and not for the counts.", "The d shell of Sr is wide enough to take in part of the neighbours' states, so its weight at the Fermi level can be too high."], "caution": "The crystal's structure or ground state is in some doubt; see the notes after the results.", "values": {"filled_shells": {"Rh 4d": {"electrons_per_atom": 8.5, "centre_eV": -2.17, "lower_mark_eV": -4.3, "upper_mark_eV": -0.5}, "Cu 3d": {"electrons_per_atom": 9.7, "centre_eV": -2.75, "lower_mark_eV": -3.9, "upper_mark_eV": -1.4}}, "states_at_the_fermi_level_per_eV_per_atom": 0.59, "mean_states_per_eV_per_atom_in_ranges_from_the_fermi_level": {"−1.5 to 0 eV": 1.35, "−0.3 to 0 eV": 0.74, "0 to 0.3 eV": 0.61, "0 to 1.5 eV": 0.45}, "shares_at_the_fermi_level_percent": {"Rh 4d": 68, "Cu 3d": 14, "Sr 4d": 4, "the rest": 15}, "states_at_the_fermi_level_per_eV_per_atom_of_its_element": {"Sr 4d": 0.13, "Rh 4d": 0.97, "Cu 3d": 0.19}}, "structure": {"cell": {"a": 4.087, "b": 5.29, "c": 9.116}, "sites": [["Sr", "1a", 0, 0, 0], ["Sr", "1g", 0, 0.5, 0.5], ["Rh", "1d", 0.5, 0, 0.5], ["Rh", "4v", 0.5, 0.2542, 0.2496], ["Cu", "1f", 0.5, 0.5, 0], ["Cu", "2q", 0, 0, 0.3326], ["Cu", "2r", 0, 0.5, 0.1656]], "relaxed_in": "r²SCAN", "starting_structure": "a calculated one from the Alexandria database"}, "ground_state": {"method": "r²SCAN", "program": "our DFT code", "energy_above_hull_meV_per_atom": 18, "magnetic_order": "antiferromagnetic"}, "notes_on_the_results": {"notes": ["Within 1.5 eV of the Fermi level the density of states, per eV and atom and averaged over about 0.1 eV, is highest (1.67) at the lower end of that range. Within 1.5 eV of the Fermi level it is lowest (0.31) at +0.80 eV.", "The remaining notes are on the crystal's structure and ground state.", "DFT often gives a metal weak moments that the real one lacks, so this one's may not be real.", "The ground state leaves out spin–orbit coupling, which is strong on Rh, and can change or remove the moments, and with them the order and any gap."]}, "run_times": {"this_property": ["Our DFT code, r²SCAN single point with density of states, 2 runs (24 atoms, 175 k-points, 1,053-point k-mesh for the density of states, spin-polarised): 3.3 min each on 16 vCPUs (AMD EPYC).", "Of these, the runs added for the analysis of the shells (methods run: r²SCAN) used 53 vCPU-minutes.", "Of these, the runs added for the analysis of the Fermi level (methods run: r²SCAN) used 52 vCPU-minutes.", "A calculation may also rest on runs that weren't added for it."]}}